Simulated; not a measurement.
{"series": "dissociative adsorption, as the crystal changes (reaction: SiHCl₃(g) → SiHCl₂* + Cl*; face: (001)-2×1; cover of the other sites: Cl; site: the two atoms of one dimer)", "what_changes": "the crystal", "about": "These values are gathered from the members' own records, and the series may have further members that aren't given here. A pair of members is compared in the methods that have both. The methods disagree on it if two put it in opposite orders, each by more than any stated margin, and it's otherwise too close to tell if one is within that margin. Signs are counted likewise. A percentage is null where the mean size is within the margin. Agreement between methods doesn't show that they're right.", "quantities": [{"quantity": "the barrier from the lowest earlier minimum on the surface to the saddle, in eV", "methods_and_checks": ["Plane-wave PAW DFT on slabs in the DFT code, with no zero-point terms. A learned potential proposed the structures, r²SCAN+rVV10 converged them, and any other method is a single point on those. This sort of step missed our check against measurements. Against 3 measured activation energies of hydrides' and HCl's sticking on Si(001) and Ge(001), with zero-point terms added and the lowest of our mechanisms for each, r²SCAN+rVV10 was off by 0.33 eV on average (98% of their mean size), and too low in each. On the same structures the error was 0.26 eV (77%) in HSE06-D3(BJ), 0.21 eV (62%) in rev-vdW-DF2, 0.19 eV (57%) in RPBE. An apparent activation energy of sticking is only a rough measure of the saddle's energy from the gas. RPBE has no dispersion term, so can put a state that dispersion binds, as it does a large adsorbed molecule, far too high. The methods' agreement is therefore also counted without it. A value “on a cluster” is a hybrid's on the slab, corrected to the named method on a cluster that is cut from it, and so isn't independent of that hybrid's."], "members": [{"member": "Ge, at the two atoms of one dimer (bare Ge and bare Ge)", "r²SCAN+rVV10": 0.69, "HSE06-D3(BJ)": 0.7, "rev-vdW-DF2": 0.8, "RPBE": 0.87, "ωB97M-V on a cluster": 0.87}, {"member": "Si, at the two atoms of one dimer (bare Si and bare Si)", "r²SCAN+rVV10": 0.29, "HSE06-D3(BJ)": 0.26, "rev-vdW-DF2": 0.3, "RPBE": 0.35, "ωB97M-V on a cluster": 0.4}], "agreement": {"margin": 0.03, "all methods but RPBE and ωB97M-V on a cluster": {"on_each_member's_sign": {"agree": 2, "disagree": 0}, "on_each_pair's_order": {"agree": 1, "disagree": 0}}, "all methods": {"on_each_member's_sign": {"agree": 2, "disagree": 0}, "on_each_pair's_order": {"agree": 1, "disagree": 0}}, "HSE06-D3(BJ) against r²SCAN+rVV10": {"on_each_member's_sign": {"agree": 2, "disagree": 0}, "on_each_pair's_order": {"agree": 1, "disagree": 0}, "mean_difference": -0.01, "mean_absolute_difference_as_percent_of_the_mean_size": 4.1, "mean_absolute_difference_in_changes_between_members_as_percent_of_their_mean_size": 10.0}, "rev-vdW-DF2 against r²SCAN+rVV10": {"on_each_member's_sign": {"agree": 2, "disagree": 0}, "on_each_pair's_order": {"agree": 1, "disagree": 0}, "mean_difference": 0.06, "mean_absolute_difference_as_percent_of_the_mean_size": 12.2, "mean_absolute_difference_in_changes_between_members_as_percent_of_their_mean_size": 25.0}, "RPBE against r²SCAN+rVV10": {"on_each_member's_sign": {"agree": 2, "disagree": 0}, "on_each_pair's_order": {"agree": 1, "disagree": 0}, "mean_difference": 0.12, "mean_absolute_difference_as_percent_of_the_mean_size": 24.5, "mean_absolute_difference_in_changes_between_members_as_percent_of_their_mean_size": 30.0}, "ωB97M-V on a cluster against r²SCAN+rVV10": {"on_each_member's_sign": {"agree": 2, "disagree": 0}, "on_each_pair's_order": {"agree": 1, "disagree": 0}, "mean_difference": 0.145, "mean_absolute_difference_as_percent_of_the_mean_size": 29.6, "mean_absolute_difference_in_changes_between_members_as_percent_of_their_mean_size": 17.5}}}, {"quantity": "the largest rise on the whole way from the reactants to the products, any desorption included, in eV", "methods_and_checks": ["Plane-wave PAW DFT on slabs in the DFT code, with no zero-point terms. A learned potential proposed the structures, r²SCAN+rVV10 converged them, and any other method is a single point on those. This sort of step missed our check against measurements. Against 3 measured activation energies of hydrides' and HCl's sticking on Si(001) and Ge(001), with zero-point terms added and the lowest of our mechanisms for each, r²SCAN+rVV10 was off by 0.33 eV on average (98% of their mean size), and too low in each. On the same structures the error was 0.26 eV (77%) in HSE06-D3(BJ), 0.21 eV (62%) in rev-vdW-DF2, 0.19 eV (57%) in RPBE. An apparent activation energy of sticking is only a rough measure of the saddle's energy from the gas. RPBE has no dispersion term, so can put a state that dispersion binds, as it does a large adsorbed molecule, far too high. The methods' agreement is therefore also counted without it. A value “on a cluster” is a hybrid's on the slab, corrected to the named method on a cluster that is cut from it, and so isn't independent of that hybrid's."], "members": [{"member": "Ge, at the two atoms of one dimer (bare Ge and bare Ge)", "r²SCAN+rVV10": 0.69, "HSE06-D3(BJ)": 0.7, "rev-vdW-DF2": 0.8, "RPBE": 1.01, "ωB97M-V on a cluster": 0.87}, {"member": "Si, at the two atoms of one dimer (bare Si and bare Si)", "r²SCAN+rVV10": 0.29, "HSE06-D3(BJ)": 0.26, "rev-vdW-DF2": 0.3, "RPBE": 0.58, "ωB97M-V on a cluster": 0.4}], "agreement": {"margin": 0.03, "all methods but RPBE and ωB97M-V on a cluster": {"on_each_member's_sign": {"agree": 2, "disagree": 0}, "on_each_pair's_order": {"agree": 1, "disagree": 0}}, "all methods": {"on_each_member's_sign": {"agree": 2, "disagree": 0}, "on_each_pair's_order": {"agree": 1, "disagree": 0}}, "HSE06-D3(BJ) against r²SCAN+rVV10": {"on_each_member's_sign": {"agree": 2, "disagree": 0}, "on_each_pair's_order": {"agree": 1, "disagree": 0}, "mean_difference": -0.01, "mean_absolute_difference_as_percent_of_the_mean_size": 4.1, "mean_absolute_difference_in_changes_between_members_as_percent_of_their_mean_size": 10.0}, "rev-vdW-DF2 against r²SCAN+rVV10": {"on_each_member's_sign": {"agree": 2, "disagree": 0}, "on_each_pair's_order": {"agree": 1, "disagree": 0}, "mean_difference": 0.06, "mean_absolute_difference_as_percent_of_the_mean_size": 12.2, "mean_absolute_difference_in_changes_between_members_as_percent_of_their_mean_size": 25.0}, "RPBE against r²SCAN+rVV10": {"on_each_member's_sign": {"agree": 2, "disagree": 0}, "on_each_pair's_order": {"agree": 1, "disagree": 0}, "mean_difference": 0.305, "mean_absolute_difference_as_percent_of_the_mean_size": 62.2, "mean_absolute_difference_in_changes_between_members_as_percent_of_their_mean_size": 7.5}, "ωB97M-V on a cluster against r²SCAN+rVV10": {"on_each_member's_sign": {"agree": 2, "disagree": 0}, "on_each_pair's_order": {"agree": 1, "disagree": 0}, "mean_difference": 0.145, "mean_absolute_difference_as_percent_of_the_mean_size": 29.6, "mean_absolute_difference_in_changes_between_members_as_percent_of_their_mean_size": 17.5}}}, {"quantity": "the saddle's energy from the gas, in eV", "methods_and_checks": ["Plane-wave PAW DFT on slabs in the DFT code, with no zero-point terms. A learned potential proposed the structures, r²SCAN+rVV10 converged them, and any other method is a single point on those. This sort of step missed our check against measurements. Against 3 measured activation energies of hydrides' and HCl's sticking on Si(001) and Ge(001), with zero-point terms added and the lowest of our mechanisms for each, r²SCAN+rVV10 was off by 0.33 eV on average (98% of their mean size), and too low in each. On the same structures the error was 0.26 eV (77%) in HSE06-D3(BJ), 0.21 eV (62%) in rev-vdW-DF2, 0.19 eV (57%) in RPBE. An apparent activation energy of sticking is only a rough measure of the saddle's energy from the gas. RPBE has no dispersion term, so can put a state that dispersion binds, as it does a large adsorbed molecule, far too high. The methods' agreement is therefore also counted without it. A value “on a cluster” is a hybrid's on the slab, corrected to the named method on a cluster that is cut from it, and so isn't independent of that hybrid's."], "members": [{"member": "Ge, at the two atoms of one dimer (bare Ge and bare Ge)", "r²SCAN+rVV10": 0.01, "HSE06-D3(BJ)": -0.12, "rev-vdW-DF2": 0.18, "RPBE": 1.01, "ωB97M-V on a cluster": 0.05}, {"member": "Si, at the two atoms of one dimer (bare Si and bare Si)", "r²SCAN+rVV10": -0.3, "HSE06-D3(BJ)": -0.52, "rev-vdW-DF2": -0.3, "RPBE": 0.58, "ωB97M-V on a cluster": -0.36}], "agreement": {"margin": 0.03, "all methods but RPBE and ωB97M-V on a cluster": {"on_each_member's_sign": {"agree": 1, "disagree": 1}, "on_each_pair's_order": {"agree": 1, "disagree": 0}}, "all methods": {"on_each_member's_sign": {"agree": 0, "disagree": 2}, "on_each_pair's_order": {"agree": 1, "disagree": 0}}, "HSE06-D3(BJ) against r²SCAN+rVV10": {"on_each_member's_sign": {"agree": 1, "disagree": 0, "too_close_to_tell": 1}, "on_each_pair's_order": {"agree": 1, "disagree": 0}, "mean_difference": -0.175, "mean_absolute_difference_as_percent_of_the_mean_size": 112.9, "mean_absolute_difference_in_changes_between_members_as_percent_of_their_mean_size": 29.0}, "rev-vdW-DF2 against r²SCAN+rVV10": {"on_each_member's_sign": {"agree": 1, "disagree": 0, "too_close_to_tell": 1}, "on_each_pair's_order": {"agree": 1, "disagree": 0}, "mean_difference": 0.085, "mean_absolute_difference_as_percent_of_the_mean_size": 54.8, "mean_absolute_difference_in_changes_between_members_as_percent_of_their_mean_size": 54.8}, "RPBE against r²SCAN+rVV10": {"on_each_member's_sign": {"agree": 0, "disagree": 1, "too_close_to_tell": 1}, "on_each_pair's_order": {"agree": 1, "disagree": 0}, "mean_difference": 0.94, "mean_absolute_difference_as_percent_of_the_mean_size": 606.5, "mean_absolute_difference_in_changes_between_members_as_percent_of_their_mean_size": 38.7}, "ωB97M-V on a cluster against r²SCAN+rVV10": {"on_each_member's_sign": {"agree": 1, "disagree": 0, "too_close_to_tell": 1}, "on_each_pair's_order": {"agree": 1, "disagree": 0}, "mean_difference": -0.01, "mean_absolute_difference_as_percent_of_the_mean_size": 32.3, "mean_absolute_difference_in_changes_between_members_as_percent_of_their_mean_size": 32.3}}}, {"quantity": "the adsorption energy, in eV", "methods_and_checks": ["Plane-wave PAW DFT on slabs in the DFT code, with no zero-point terms. A learned potential proposed the structures, r²SCAN+rVV10 converged them, and any other method is a single point on those. This sort of step missed our check against measurements. Against 3 measured activation energies of hydrides' and HCl's sticking on Si(001) and Ge(001), with zero-point terms added and the lowest of our mechanisms for each, r²SCAN+rVV10 was off by 0.33 eV on average (98% of their mean size), and too low in each. On the same structures the error was 0.26 eV (77%) in HSE06-D3(BJ), 0.21 eV (62%) in rev-vdW-DF2, 0.19 eV (57%) in RPBE. An apparent activation energy of sticking is only a rough measure of the saddle's energy from the gas. RPBE has no dispersion term, so can put a state that dispersion binds, as it does a large adsorbed molecule, far too high. The methods' agreement is therefore also counted without it. A value “on a cluster” is a hybrid's on the slab, corrected to the named method on a cluster that is cut from it, and so isn't independent of that hybrid's."], "members": [{"member": "Ge, at the two atoms of one dimer (bare Ge and bare Ge)", "r²SCAN+rVV10": -0.68, "HSE06-D3(BJ)": -0.82, "rev-vdW-DF2": -0.62, "RPBE": 0.14, "ωB97M-V on a cluster": -0.81}, {"member": "Si, at the two atoms of one dimer (bare Si and bare Si)", "r²SCAN+rVV10": -0.6, "HSE06-D3(BJ)": -0.78, "rev-vdW-DF2": -0.6, "RPBE": 0.23, "ωB97M-V on a cluster": -0.76}], "agreement": {"margin": 0.03, "all methods but RPBE and ωB97M-V on a cluster": {"on_each_member's_sign": {"agree": 2, "disagree": 0}, "on_each_pair's_order": {"agree": 0, "disagree": 0, "too_close_to_tell": 1}}, "all methods": {"on_each_member's_sign": {"agree": 0, "disagree": 2}, "on_each_pair's_order": {"agree": 0, "disagree": 0, "too_close_to_tell": 1}}, "HSE06-D3(BJ) against r²SCAN+rVV10": {"on_each_member's_sign": {"agree": 2, "disagree": 0}, "on_each_pair's_order": {"agree": 1, "disagree": 0}, "mean_difference": -0.16, "mean_absolute_difference_as_percent_of_the_mean_size": 25.0, "mean_absolute_difference_in_changes_between_members_as_percent_of_their_mean_size": 50.0}, "rev-vdW-DF2 against r²SCAN+rVV10": {"on_each_member's_sign": {"agree": 2, "disagree": 0}, "on_each_pair's_order": {"agree": 0, "disagree": 0, "too_close_to_tell": 1}, "mean_difference": 0.03, "mean_absolute_difference_as_percent_of_the_mean_size": 4.7, "mean_absolute_difference_in_changes_between_members_as_percent_of_their_mean_size": 75.0}, "RPBE against r²SCAN+rVV10": {"on_each_member's_sign": {"agree": 0, "disagree": 2}, "on_each_pair's_order": {"agree": 1, "disagree": 0}, "mean_difference": 0.825, "mean_absolute_difference_as_percent_of_the_mean_size": 128.9, "mean_absolute_difference_in_changes_between_members_as_percent_of_their_mean_size": 12.5}, "ωB97M-V on a cluster against r²SCAN+rVV10": {"on_each_member's_sign": {"agree": 2, "disagree": 0}, "on_each_pair's_order": {"agree": 1, "disagree": 0}, "mean_difference": -0.145, "mean_absolute_difference_as_percent_of_the_mean_size": 22.7, "mean_absolute_difference_in_changes_between_members_as_percent_of_their_mean_size": 37.5}}}, {"quantity": "the reaction energy, in eV", "methods_and_checks": ["Plane-wave PAW DFT on slabs in the DFT code, with no zero-point terms. A learned potential proposed the structures, r²SCAN+rVV10 converged them, and any other method is a single point on those. This sort of step missed our check against measurements. Against 3 measured activation energies of hydrides' and HCl's sticking on Si(001) and Ge(001), with zero-point terms added and the lowest of our mechanisms for each, r²SCAN+rVV10 was off by 0.33 eV on average (98% of their mean size), and too low in each. On the same structures the error was 0.26 eV (77%) in HSE06-D3(BJ), 0.21 eV (62%) in rev-vdW-DF2, 0.19 eV (57%) in RPBE. An apparent activation energy of sticking is only a rough measure of the saddle's energy from the gas. RPBE has no dispersion term, so can put a state that dispersion binds, as it does a large adsorbed molecule, far too high. The methods' agreement is therefore also counted without it. A value “on a cluster” is a hybrid's on the slab, corrected to the named method on a cluster that is cut from it, and so isn't independent of that hybrid's."], "members": [{"member": "Ge, at the two atoms of one dimer (bare Ge and bare Ge)", "r²SCAN+rVV10": -1.34, "HSE06-D3(BJ)": -1.52, "rev-vdW-DF2": -0.96, "RPBE": -0.04, "ωB97M-V on a cluster": -1.41}, {"member": "Si, at the two atoms of one dimer (bare Si and bare Si)", "r²SCAN+rVV10": -2.16, "HSE06-D3(BJ)": -2.35, "rev-vdW-DF2": -1.97, "RPBE": -0.93, "ωB97M-V on a cluster": -2.24}], "agreement": {"margin": 0.03, "all methods but RPBE and ωB97M-V on a cluster": {"on_each_member's_sign": {"agree": 2, "disagree": 0}, "on_each_pair's_order": {"agree": 1, "disagree": 0}}, "all methods": {"on_each_member's_sign": {"agree": 2, "disagree": 0}, "on_each_pair's_order": {"agree": 1, "disagree": 0}}, "HSE06-D3(BJ) against r²SCAN+rVV10": {"on_each_member's_sign": {"agree": 2, "disagree": 0}, "on_each_pair's_order": {"agree": 1, "disagree": 0}, "mean_difference": -0.185, "mean_absolute_difference_as_percent_of_the_mean_size": 10.6, "mean_absolute_difference_in_changes_between_members_as_percent_of_their_mean_size": 1.2}, "rev-vdW-DF2 against r²SCAN+rVV10": {"on_each_member's_sign": {"agree": 2, "disagree": 0}, "on_each_pair's_order": {"agree": 1, "disagree": 0}, "mean_difference": 0.285, "mean_absolute_difference_as_percent_of_the_mean_size": 16.3, "mean_absolute_difference_in_changes_between_members_as_percent_of_their_mean_size": 23.2}, "RPBE against r²SCAN+rVV10": {"on_each_member's_sign": {"agree": 2, "disagree": 0}, "on_each_pair's_order": {"agree": 1, "disagree": 0}, "mean_difference": 1.27, "mean_absolute_difference_as_percent_of_the_mean_size": 72.3, "mean_absolute_difference_in_changes_between_members_as_percent_of_their_mean_size": 8.5}, "ωB97M-V on a cluster against r²SCAN+rVV10": {"on_each_member's_sign": {"agree": 2, "disagree": 0}, "on_each_pair's_order": {"agree": 1, "disagree": 0}, "mean_difference": -0.075, "mean_absolute_difference_as_percent_of_the_mean_size": 4.3, "mean_absolute_difference_in_changes_between_members_as_percent_of_their_mean_size": 1.2}}}]}